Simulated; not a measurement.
{"subject": "A step of wet etching: the In–P bond of In(OH)₂(H₂O)–PH₂, attacked in water by OH⁻, with 2 further water molecules", "context": "The cluster is a free molecule that stands for one site of InP, with no lattice to hold it. A metal starts with at most four neighbours here, fewer than it has in many solids, and so may react far more easily than its film. Its levels include its uptake of water, which is taken to be fast, so they aren't like for like with a nonmetal's. It can take up only the case's own few waters, which it shares with any second metal, so it may still have too few. The etchant is met in TMAH, KOH and ammonia baths. Clusters and etchants are crossed systematically, so this needn't be a workable etch, and one step's rate isn't a film's etch rate.", "cluster_smiles": "[OH][In:1]([OH])(<-[OH2])[PH2:2]", "etchant_smiles": "[OH-:3]", "numbered_atoms": "1 is the centre, 2 leaves it, and 3 or an atom like it attacks. Protons on N, O, S and halogens are free to move, so the names are of the starting forms.", "total_charge": -1, "method": {"search": "A learned potential (OrbMol-v2), with a correction for the solvent that we fitted to DFT, searched at random for the complexes, intermediates and saddles, with protons passing directly or by way of the other molecules. It kept only paths on which the named etchant breaks the named bond, though a water may bind the centre too, and which leave the cluster's other bonds whole. So an attack by another of the molecules, on another bond or on a capping group may be faster. Most of that search ran on a quicker network that we taught to copy the potential, which then refined the lowest. A second search tried more of the waters on each metal, and other ways of sharing them and their protons, at the minima and saddles of the likelier paths, and a third did so again at those that then seemed to decide the barrier. DFT converged those that seemed clearly lower, and ωB97M-V chose among them. B3LYP-D4 binds each of a metal's ligands about 10 kJ/mol more weakly than ωB97M-V. That, and its liking for H₃O⁺, were then allowed for in choosing those forms, the paths and the side wells. All structures are closed shells, so no path by way of radicals, or of the solid's own electrons and holes, was searched.", "structures_and_vibrations": "B3LYP-D4 in PySCF, in a C-PCM continuum of water with SMD's radii (but at least 2 Å for metals), then converged the lowest candidates, followed each saddle downhill to both its ends by relaxations in short steps, and gave the vibrations, by differences of its forces. Its basis is def2-SVP on H to F, and def2-TZVP on heavier atoms without the main groups' f functions, with diffuse functions on N, chalcogens and halogens. Every structure, vibration and energy here is from DFT or beyond. ", "energies": "Final energies are single points by PySCF, in the def2-TZVPD basis with density fitting, in SMD's continuum of water at 25 °C, with SMD18's radii for Br and I and at least 2 Å for each metal. Elements past Kr have def2's scalar-relativistic core potentials, and there is no other relativity, no spin–orbit coupling and no counterpoise correction. The second continuum is C-PCM, with 1.2 times the van der Waals radii (1.32 Å for H, and at least 2.4 Å for metals) and no surface tensions. The values in a vacuum are on the same structures. There most ions with two or more negative charges don't bind their last electrons, which only the basis holds in. CCSD(T) is a composite estimate of its basis limit in a vacuum, with ωB97M-V's solvation energy added: Hartree–Fock in quadruple zeta, MP2's correlation extrapolated from triple and quadruple zeta (both by PySCF), and Psi4's DLPNO-CCSD(T) less its local MP2 in triple zeta, with its normal cut-offs, but for a tight one on pairs and looser ones on triples. The bases are jun-cc-pV(n+d)Z for H, B to F and Al to Cl, cc-pwCVnZ for the d block, and aug-cc-pwCVnZ less its highest diffuse shell for the heavier p block, with core potentials from Cu on. The d block's outer cores and the heavier p block's d shells are correlated, and other cores are frozen. On 14 small reactions of ours, the local approximation was 0.014 eV (0.6% of their mean size) from canonical CCSD(T) on average, and at most 0.04 eV (3%), and bound every complex a little too weakly.", "charges_and_bond_orders": "Charges, Wiberg's bond orders (both in intrinsic atomic orbitals) and frontier levels are ωB97M-V's in SMD. Atoms are numbered by their lines in that point's own structure, and angles are in degrees.", "free_energies": "A free energy adds to each method's energy the zero-point and thermal terms of a rigid rotor and harmonic oscillator, with Grimme's free-rotor entropy for soft modes, at 1 mol/L. Each state is the lowest arrangement that was found for it, with no symmetry number or entropy of conformers, so values are for one bond. Changes of conformer and of hydrogen bonds, the moves of protons away from an intermediate's centre or within the reactants' and products' complexes, and a metal's uptake of water are all taken to be fast.", "barriers_and_rates": "The barrier is the largest rise in free energy along the path, from the separate reactants, their complex, or any intermediate that is reached before that rise's top. B3LYP-D4, with estimated thermal terms, judges which minima off the path are so reached. But where such a minimum seemed deep enough to raise the barrier, and its way in lay within about 30 kJ/mol of that top, ωB97M-V at 25 °C settles it for all methods. Every method's barrier is along the path that is lowest by ωB97M-V, which needn't be its own lowest. Rates are Eyring's, with no tunnelling or recrossing. The continuum is that of pure water at 25 °C at every temperature, which is a rough stand-in for a hot or concentrated bath, and its own entropy is counted in the energy. Bringing molecules together costs a gas's entropy here, so a barrier from the separate reactants probably grows too fast with temperature, by roughly 15 kJ/mol in 100 K, and these rates give no reliable activation energy."}, "known_errors": "These calculations missed their check against measurements, in every method. On 31 measured rates of molecules in water, ωB97M-V's barriers are 13 kJ/mol (17%) off on average, which is over a hundredfold in rate. It orders 49 of 53 clearly different pairs of molecules' rates rightly, but its differences are about as far off as the measured ones are large. Against 19 etch rates of Si, Ge and their compounds, each taken as one site's barrier, it's 27 kJ/mol (30%) off, and orders only 16 of 21 clear pairs rightly, so it doesn't predict selectivities. Its 22 activation energies are 30 kJ/mol (51%) too low on average. No molecule tested an oxidation, fluoride's attack on Si, or any bond of Si or Ge but Si–O, and nothing tested HfO₂, ZrO₂, a low-k film or any III–V compound but AlN. For metals, ωB97M-V's barriers are 15 kJ/mol (29%) too low on average for eight exchanges on dissolved Al and Ga. Against nine etch rates of metals' oxides they are 44 (54%) too low, and order only 8 of 14 clear pairs rightly. Water's own path also runs in such a bath, so a barrier above water's doesn't mean that this etchant slows the step. In our own tests, three new searches in place of the one, with an earlier and less thorough way of following them up, moved 102 barriers by 4 kJ/mol (6%) on average, 13 of them by over 10, and by at most 26. Converging and vibrating the structures again in a triple-zeta basis on every atom moved 21 smaller cases' barriers by 1.2 kJ/mol (1.4%) on average, and by at most 4. The forces leave out the grid's response. Adding it, on a finer grid, moved 34 structures' free energies by 0.3 kJ/mol on average (0.4% of a typical barrier), and by at most 3.", "separate_reactants": {"about": "The zero of every level is the cluster alone at 1 mol/L, and the etchant together with its waters at 1 mol/L, each in the continuum. Its metal has taken up no more water there, so the other levels include any that it then binds.", "cluster": {"centre": "In2", "centre's_charge": 1.38, "centre's_neighbours": [{"atoms": "In2–P5", "group": "PH₂, which leaves", "length_ang": 2.504, "bond_order": 0.9, "charge": -0.27}, {"atoms": "In2–O1", "group": "OH", "length_ang": 2.073, "bond_order": 0.56, "charge": -1.01, "hydrogen_bonds_accepted": 0, "angle_from_the_leaving_atom": 126}, {"atoms": "In2–O3", "group": "OH", "length_ang": 2.071, "bond_order": 0.56, "charge": -1.01, "hydrogen_bonds_accepted": 0, "angle_from_the_leaving_atom": 129}, {"atoms": "In2–O4", "group": "OH₂", "length_ang": 2.327, "bond_order": 0.24, "charge": -0.73, "hydrogen_bonds_accepted": 0, "angle_from_the_leaving_atom": 102}], "highest_filled_eV": -9.118, "lowest_empty_eV": 0.24}, "etchant_with_its_waters": {"molecules": "OH⁻ + 2 H₂O", "highest_filled_eV": -9.597}}, "mechanism": "hydrolysis, in which the metal's uptake of water isn't counted as a step of its own", "lowest_path_found": [{"point": "the reactants' complex", "molecules": "InH₅PO₃⁻ + 3 H₂O", "free_energy_at_25_C_kJ_per_mol": {"ωB97M-V": -44.2, "PBE0-D3(BJ)": -46.9, "r²SCAN-D4": -48.8, "LC-ωPBE-D3(BJ)": -42.1, "CCSD(T)": -47.8, "ωB97M-V in C-PCM": -71.1}, "energy_without_thermal_terms_by_ωB97M-V_kJ_per_mol": -114.4, "centre": "In2", "centre's_charge": 1.35, "centre's_neighbours": [{"atoms": "In2–P5", "group": "PH₂, which leaves", "length_ang": 2.524, "bond_order": 0.88, "charge": -0.3}, {"atoms": "In2–O1", "group": "OH", "length_ang": 2.116, "bond_order": 0.48, "charge": -0.97, "hydrogen_bonds_accepted": 1, "angle_from_the_leaving_atom": 116}, {"atoms": "In2–O3", "group": "OH", "length_ang": 2.107, "bond_order": 0.49, "charge": -0.97, "hydrogen_bonds_accepted": 1, "angle_from_the_leaving_atom": 122}, {"atoms": "In2–O7", "group": "OH", "length_ang": 2.113, "bond_order": 0.49, "charge": -0.96, "hydrogen_bonds_accepted": 1, "angle_from_the_leaving_atom": 116}]}, {"point": "saddle 1", "what": "Between the two ends of its descents, In2–P5 breaks.", "unstable_mode_per_cm": "90i", "that_mode_mostly_changes": ["In2–P5"], "free_energy_at_25_C_kJ_per_mol": {"ωB97M-V": 59.5, "PBE0-D3(BJ)": 66.5, "r²SCAN-D4": 51.7, "LC-ωPBE-D3(BJ)": 67.5, "CCSD(T)": 60.8, "ωB97M-V in C-PCM": 37.6}, "energy_without_thermal_terms_by_ωB97M-V_kJ_per_mol": -5.4, "centre": "In2", "centre's_charge": 1.51, "centre's_neighbours": [{"atoms": "In2–P5", "group": "PH₂, which leaves", "length_ang": 3.505, "bond_order": 0.18, "charge": -0.65}, {"atoms": "In2–O1", "group": "OH", "length_ang": 2.11, "bond_order": 0.48, "charge": -0.96, "hydrogen_bonds_accepted": 1, "angle_from_the_leaving_atom": 155}, {"atoms": "In2–O3", "group": "OH₂", "length_ang": 2.361, "bond_order": 0.23, "charge": -0.75, "hydrogen_bonds_accepted": 0, "angle_from_the_leaving_atom": 118}, {"atoms": "In2–O4", "group": "OH₂", "length_ang": 2.357, "bond_order": 0.23, "charge": -0.75, "hydrogen_bonds_accepted": 0, "angle_from_the_leaving_atom": 62}, {"atoms": "In2–O6", "group": "OH", "length_ang": 2.07, "bond_order": 0.56, "charge": -1.01, "hydrogen_bonds_accepted": 0, "angle_from_the_leaving_atom": 76}, {"atoms": "In2–O7", "group": "OH", "length_ang": 2.071, "bond_order": 0.56, "charge": -1.01, "hydrogen_bonds_accepted": 0, "angle_from_the_leaving_atom": 79}]}, {"point": "intermediate 1", "what": "an intermediate with the bond broken, and no new group other than water on the metal", "molecules": "InH₇O₅ + H₂P⁻ + H₂O", "free_energy_at_25_C_kJ_per_mol": {"ωB97M-V": 48.1, "PBE0-D3(BJ)": 53.9, "r²SCAN-D4": 40.8, "LC-ωPBE-D3(BJ)": 53.0, "CCSD(T)": 46.4, "ωB97M-V in C-PCM": 27.7}, "energy_without_thermal_terms_by_ωB97M-V_kJ_per_mol": -12.6, "centre": "In2", "centre's_charge": 1.57, "centre's_neighbours": [{"atoms": "In2–P5", "group": "PH₂, which leaves", "length_ang": 4.331, "bond_order": 0.04, "charge": -0.68}, {"atoms": "In2–O1", "group": "OH", "length_ang": 2.072, "bond_order": 0.56, "charge": -1.02, "hydrogen_bonds_accepted": 0, "angle_from_the_leaving_atom": 84}, {"atoms": "In2–O3", "group": "OH₂", "length_ang": 2.331, "bond_order": 0.25, "charge": -0.75, "hydrogen_bonds_accepted": 0, "angle_from_the_leaving_atom": 133}, {"atoms": "In2–O4", "group": "OH₂", "length_ang": 2.294, "bond_order": 0.27, "charge": -0.76, "hydrogen_bonds_accepted": 0, "angle_from_the_leaving_atom": 45}, {"atoms": "In2–O6", "group": "OH", "length_ang": 2.068, "bond_order": 0.57, "charge": -1.01, "hydrogen_bonds_accepted": 0, "angle_from_the_leaving_atom": 137}, {"atoms": "In2–O7", "group": "OH", "length_ang": 2.088, "bond_order": 0.51, "charge": -0.96, "hydrogen_bonds_accepted": 1, "angle_from_the_leaving_atom": 58}]}, {"point": "saddle 2", "what": "Between the two ends of its descents, H12 moves from O4 to P5.", "unstable_mode_per_cm": "1212i", "that_mode_mostly_changes": ["O4–H12", "P5–H12"], "free_energy_at_25_C_kJ_per_mol": {"ωB97M-V": 55.1, "PBE0-D3(BJ)": 57.7, "r²SCAN-D4": 39.2, "LC-ωPBE-D3(BJ)": 57.1, "CCSD(T)": 54.3, "ωB97M-V in C-PCM": 34.5}, "energy_without_thermal_terms_by_ωB97M-V_kJ_per_mol": 0.5, "centre": "In2", "centre's_charge": 1.56, "centre's_neighbours": [{"atoms": "In2–P5", "group": "PH₂, which leaves", "length_ang": 4.181, "bond_order": 0.03, "charge": -0.46}, {"atoms": "In2–O1", "group": "OH", "length_ang": 2.078, "bond_order": 0.55, "charge": -1.02, "hydrogen_bonds_accepted": 0, "angle_from_the_leaving_atom": 72}, {"atoms": "In2–O3", "group": "OH", "length_ang": 2.102, "bond_order": 0.49, "charge": -0.96, "hydrogen_bonds_accepted": 1, "angle_from_the_leaving_atom": 72}, {"atoms": "In2–O4", "group": "OH₂", "length_ang": 2.215, "bond_order": 0.35, "charge": -0.84, "hydrogen_bonds_accepted": 0, "angle_from_the_leaving_atom": 43}, {"atoms": "In2–O6", "group": "OH₂", "length_ang": 2.369, "bond_order": 0.23, "charge": -0.75, "hydrogen_bonds_accepted": 0, "angle_from_the_leaving_atom": 138}, {"atoms": "In2–O8", "group": "OH", "length_ang": 2.075, "bond_order": 0.57, "charge": -1.01, "hydrogen_bonds_accepted": 0, "angle_from_the_leaving_atom": 139}], "other_changing_bonds": [{"atoms": "O4–H12", "length_ang": 1.226, "bond_order": 0.41}, {"atoms": "P5–H12", "length_ang": 1.758, "bond_order": 0.51}]}, {"point": "the products' complex", "molecules": "InH₄O₄⁻ + H₃P + 2 H₂O", "free_energy_at_25_C_kJ_per_mol": {"ωB97M-V": -11.0, "PBE0-D3(BJ)": -0.7, "r²SCAN-D4": -7.8, "LC-ωPBE-D3(BJ)": -12.3, "CCSD(T)": -16.3, "ωB97M-V in C-PCM": -27.8}, "energy_without_thermal_terms_by_ωB97M-V_kJ_per_mol": -64.3, "centre": "In2", "centre's_charge": 1.58, "centre's_neighbours": [{"atoms": "In2–P5", "group": "PH₃, which leaves", "length_ang": 4.38, "bond_order": 0.03, "charge": 0.06}, {"atoms": "In2–O1", "group": "OH", "length_ang": 2.075, "bond_order": 0.57, "charge": -1.01, "hydrogen_bonds_accepted": 0}, {"atoms": "In2–O3", "group": "OH", "length_ang": 2.088, "bond_order": 0.51, "charge": -0.97, "hydrogen_bonds_accepted": 1}, {"atoms": "In2–O4", "group": "OH", "length_ang": 2.069, "bond_order": 0.57, "charge": -1.02, "hydrogen_bonds_accepted": 0}, {"atoms": "In2–O6", "group": "OH", "length_ang": 2.094, "bond_order": 0.5, "charge": -0.95, "hydrogen_bonds_accepted": 1}]}], "barrier": {"at_25_C_kJ_per_mol": {"ωB97M-V": 103.7, "PBE0-D3(BJ)": 113.4, "r²SCAN-D4": 100.5, "LC-ωPBE-D3(BJ)": 109.6, "CCSD(T)": 108.6, "ωB97M-V in C-PCM": 108.7}, "range_over_the_methods_kJ_per_mol": 12.9, "that_range_as_percent_of_ωB97M-V's_barrier": 12, "by_ωB97M-V_it_runs": "from the reactants' complex to saddle 1", "its_parts_by_ωB97M-V_kJ_per_mol": {"energy_in_a_vacuum": 116.7, "the_continuum": -7.7, "zero_point_energy": -5.6, "thermal_enthalpy": 0.3, "minus_T_times_entropy": 0.0}, "the_same_rise_by_the_structures'_B3LYP-D4_kJ_per_mol": 130.1}, "rates": [{"celsius": 25, "barrier_by_ωB97M-V_kJ_per_mol": 103.7, "log10_of_the_rate_per_second_with_1_mol_per_L_of_etchant": {"ωB97M-V": -5.4, "PBE0-D3(BJ)": -7.1, "r²SCAN-D4": -4.8, "LC-ωPBE-D3(BJ)": -6.4, "CCSD(T)": -6.2, "ωB97M-V in C-PCM": -6.3}}, {"celsius": 80, "barrier_by_ωB97M-V_kJ_per_mol": 103.4, "log10_of_the_rate_per_second_with_1_mol_per_L_of_etchant": {"ωB97M-V": -2.4, "PBE0-D3(BJ)": -3.9, "r²SCAN-D4": -1.9, "LC-ωPBE-D3(BJ)": -3.3, "CCSD(T)": -3.1, "ωB97M-V in C-PCM": -3.2}}], "another_path": {"mechanism": "hydrolysis, in which the metal's uptake of water isn't counted as a step of its own", "points": ["the reactants' complex", {"point": "saddle 3", "what": "Between the two ends of its descents, H17 moves from O7 to P5.", "unstable_mode_per_cm": "118i", "that_mode_mostly_changes": ["O7–H17"], "free_energy_at_25_C_kJ_per_mol": {"ωB97M-V": 74.4, "PBE0-D3(BJ)": 67.0, "r²SCAN-D4": 62.9, "LC-ωPBE-D3(BJ)": 61.3, "CCSD(T)": 71.6, "ωB97M-V in C-PCM": 66.9}, "energy_without_thermal_terms_by_ωB97M-V_kJ_per_mol": 16.8, "centre": "In2", "centre's_charge": 1.48, "centre's_neighbours": [{"atoms": "In2–P5", "group": "PH₃, which leaves", "length_ang": 2.578, "bond_order": 0.6, "charge": 0.14}, {"atoms": "In2–O1", "group": "OH", "length_ang": 2.066, "bond_order": 0.59, "charge": -1.0, "hydrogen_bonds_accepted": 0, "angle_from_the_leaving_atom": 115}, {"atoms": "In2–O3", "group": "OH", "length_ang": 2.079, "bond_order": 0.53, "charge": -0.97, "hydrogen_bonds_accepted": 1, "angle_from_the_leaving_atom": 107}, {"atoms": "In2–O4", "group": "OH", "length_ang": 2.078, "bond_order": 0.53, "charge": -0.97, "hydrogen_bonds_accepted": 1, "angle_from_the_leaving_atom": 107}], "other_changing_bonds": [{"atoms": "P5–H17", "length_ang": 1.451, "bond_order": 0.87}, {"atoms": "O7–H17", "length_ang": 1.761, "bond_order": 0.1}]}, {"point": "intermediate 2", "what": "an intermediate with the bond whole, and no new group other than water on the metal", "molecules": "InH₇PO₄⁻ + 2 H₂O", "free_energy_at_25_C_kJ_per_mol": {"ωB97M-V": -5.7, "PBE0-D3(BJ)": 5.5, "r²SCAN-D4": -7.0, "LC-ωPBE-D3(BJ)": -8.6, "CCSD(T)": -7.6, "ωB97M-V in C-PCM": -24.9}, "energy_without_thermal_terms_by_ωB97M-V_kJ_per_mol": -62.3, "centre": "In2", "centre's_charge": 1.48, "centre's_neighbours": [{"atoms": "In2–P5", "group": "PH₃, which leaves", "length_ang": 2.966, "bond_order": 0.31, "charge": 0.15}, {"atoms": "In2–O1", "group": "OH", "length_ang": 2.118, "bond_order": 0.51, "charge": -1.04, "hydrogen_bonds_accepted": 0, "angle_from_the_leaving_atom": 179}, {"atoms": "In2–O3", "group": "OH", "length_ang": 2.088, "bond_order": 0.55, "charge": -1.02, "hydrogen_bonds_accepted": 0, "angle_from_the_leaving_atom": 87}, {"atoms": "In2–O4", "group": "OH", "length_ang": 2.109, "bond_order": 0.48, "charge": -0.96, "hydrogen_bonds_accepted": 1, "angle_from_the_leaving_atom": 79}, {"atoms": "In2–O6", "group": "OH", "length_ang": 2.103, "bond_order": 0.49, "charge": -0.97, "hydrogen_bonds_accepted": 1, "angle_from_the_leaving_atom": 80}], "imaginary_modes_counted_as_real_per_cm": ["30i"]}, {"point": "saddle 4", "what": "Between the two ends of its descents, In2–P5 breaks.", "unstable_mode_per_cm": "13i", "that_mode_mostly_changes": ["In2–P5"], "free_energy_at_25_C_kJ_per_mol": {"ωB97M-V": -11.1, "PBE0-D3(BJ)": 2.3, "r²SCAN-D4": -8.0, "LC-ωPBE-D3(BJ)": -11.3, "CCSD(T)": -13.8, "ωB97M-V in C-PCM": -31.8}, "energy_without_thermal_terms_by_ωB97M-V_kJ_per_mol": -63.9, "note": "By ωB97M-V, with the thermal terms, it lies under a neighbouring minimum, and so is no barrier from that side.", "centre": "In2", "centre's_charge": 1.53, "centre's_neighbours": [{"atoms": "In2–P5", "group": "PH₃, which leaves", "length_ang": 3.533, "bond_order": 0.14, "charge": 0.09}, {"atoms": "In2–O1", "group": "OH", "length_ang": 2.088, "bond_order": 0.55, "charge": -1.02, "hydrogen_bonds_accepted": 0, "angle_from_the_leaving_atom": 177}, {"atoms": "In2–O3", "group": "OH", "length_ang": 2.074, "bond_order": 0.56, "charge": -1.02, "hydrogen_bonds_accepted": 0, "angle_from_the_leaving_atom": 77}, {"atoms": "In2–O4", "group": "OH", "length_ang": 2.093, "bond_order": 0.5, "charge": -0.95, "hydrogen_bonds_accepted": 1, "angle_from_the_leaving_atom": 74}, {"atoms": "In2–O6", "group": "OH", "length_ang": 2.088, "bond_order": 0.51, "charge": -0.96, "hydrogen_bonds_accepted": 1, "angle_from_the_leaving_atom": 73}]}, "the products' complex"], "barrier_at_25_C_kJ_per_mol": {"ωB97M-V": 118.6, "PBE0-D3(BJ)": 113.9, "r²SCAN-D4": 111.7, "LC-ωPBE-D3(BJ)": 103.4, "CCSD(T)": 119.4, "ωB97M-V in C-PCM": 138.0}}, "net_reaction": {"about": "That bond's reaction with the neutral reagent, between separate molecules in the continuum with no explicit water, each at 1 mol/L but for water, which is pure. Against eight measured equilibria, ωB97M-V's net reactions are 28 kJ/mol (109%) too favourable for the four in which HF replaces a borate's OH, and 6 (47%) off on average for the rest.", "smiles": "O + [OH][In]([OH])(<-[OH2])[PH2] >> P + [OH][In]([OH])([OH])<-[OH2]", "free_energy_at_25_C_kJ_per_mol": {"ωB97M-V": 22.1, "PBE0-D3(BJ)": 33.1, "r²SCAN-D4": 24.9, "LC-ωPBE-D3(BJ)": 20.2, "CCSD(T)": 21.9, "ωB97M-V in C-PCM": 24.3}, "energy_without_thermal_terms_by_ωB97M-V_kJ_per_mol": 41.6}, "starts_in_the_search": 9441, "doubts": ["Some of these results are doubtful; see the notes after them."], "series": ["In(OH)₂(H₂O) bound to an element of group V, in which what changes is the group that leaves", "M(OH)₂(H₂O)–PH₂, in which what changes is the element M", "In(OH)₂(H₂O)–PH₂ with each etchant"], "structures_ang": {"the separate cluster": ["O -0.096 2.036 -0.997", "In -0.152 0.070 -0.342", "O -2.199 -0.235 -0.430", "O -0.206 0.541 1.936", "P 1.709 -1.598 -0.503", "H 0.818 2.290 -1.194", "H -2.398 -1.174 -0.298", "H -0.864 1.218 2.169", "H 0.638 0.872 2.288", "H 0.824 -2.685 -0.745", "H 1.926 -1.335 -1.884"], "the reactants' complex": ["O -1.753 -0.328 -0.541", "In -0.096 -1.353 0.285", "O 1.323 -1.005 -1.232", "O -1.184 2.269 -0.823", "P -0.570 -3.679 1.142", "O 1.097 1.479 -2.290", "O 0.718 0.005 1.685", "O 0.257 2.593 1.549", "H -2.551 -0.518 -0.026", "H 1.244 -1.687 -1.917", "H -0.706 2.484 0.010", "H -1.456 1.314 -0.701", "H -0.774 -4.210 -0.162", "H 0.805 -4.042 1.182", "H 1.189 0.557 -1.927", "H 0.300 1.829 -1.833", "H 0.588 -0.326 2.586", "H 0.454 1.608 1.623", "H 1.116 3.011 1.388"], "saddle 1": ["O 0.109 -1.731 1.273", "In 0.107 -0.144 -0.118", "O 0.947 1.238 1.601", "O -0.713 -1.531 -1.838", "P -0.504 1.330 -3.239", "O -1.719 0.797 0.141", "O 2.027 -0.070 -0.890", "O 0.334 -0.491 3.576", "H 0.778 0.744 2.450", "H 1.911 1.329 1.538", "H -0.685 -0.752 -2.482", "H -0.036 -2.156 -2.150", "H 0.250 2.129 -2.328", "H -1.758 1.852 -2.795", "H 1.957 0.014 -1.854", "H -1.973 1.132 -0.734", "H 0.160 -1.070 2.768", "H -0.537 -0.313 3.961", "H -0.655 -2.306 1.120"], "intermediate 1": ["O -1.937 0.887 0.903", "In -0.566 -0.641 0.627", "O 0.409 0.042 2.632", "O -1.411 -1.300 -1.400", "P -0.377 0.886 -3.421", "O -0.862 -2.475 1.535", "O 1.249 -0.226 -0.319", "O 2.521 1.232 1.460", "H 0.699 -0.711 3.173", "H 1.238 0.537 2.386", "H -2.383 -1.281 -1.432", "H -1.096 -0.601 -2.099", "H 1.032 0.719 -3.247", "H -0.442 1.979 -2.504", "H 1.041 0.087 -1.218", "H -1.191 -3.105 0.875", "H 2.378 2.180 1.315", "H 2.113 0.773 0.664", "H -2.416 1.018 0.070"], "saddle 2": ["O 1.133 0.204 1.775", "In 0.928 -0.240 -0.245", "O -1.050 -0.443 -0.928", "O 1.166 1.869 -0.879", "P -1.026 3.389 0.456", "O 0.766 -2.488 0.484", "O -1.935 -2.549 0.372", "O 2.459 -1.001 -1.419", "H 0.834 1.119 1.901", "H -1.493 0.412 -0.809", "H 1.030 1.966 -1.837", "H 0.266 2.520 -0.360", "H -0.761 2.845 1.748", "H -2.050 2.437 0.169", "H -0.206 -2.694 0.527", "H -1.740 -1.686 -0.110", "H -2.339 -2.290 1.213", "H 1.136 -3.103 -0.169", "H 2.881 -0.266 -1.889"], "the products' complex": ["O -2.009 3.421 -0.152", "In -1.209 1.513 0.010", "O -1.019 1.119 2.051", "O -2.469 0.077 -0.785", "P -0.212 -2.580 -1.190", "O 0.643 1.376 -0.958", "O 2.397 -0.286 0.130", "O 0.745 -0.937 2.313", "H -2.045 3.675 -1.086", "H -0.675 1.902 2.507", "H -1.944 -0.732 -0.925", "H 1.033 2.259 -1.043", "H -0.397 -3.803 -1.887", "H 0.467 -3.159 -0.088", "H 1.749 0.341 -0.311", "H 2.521 -1.007 -0.505", "H 1.360 -0.781 1.563", "H 0.097 -0.187 2.246", "H 0.966 -2.211 -1.890"], "saddle 3": ["O -3.248 0.797 1.602", "In -1.507 0.025 0.801", "O -0.342 -0.976 2.202", "O -1.891 -1.475 -0.585", "P 0.025 1.742 -0.361", "O 2.316 -0.598 1.435", "O 2.281 -0.282 -1.206", "O 0.246 -1.525 -2.385", "H -3.190 1.765 1.616", "H -0.451 -0.565 3.073", "H 2.326 -0.488 0.435", "H -2.678 -1.251 -1.105", "H -0.583 2.429 -1.425", "H 0.471 2.782 0.473", "H 1.371 -0.732 1.683", "H 3.114 -0.161 -1.685", "H 1.199 1.070 -0.887", "H 1.028 -1.063 -1.953", "H -0.488 -1.492 -1.728"], "intermediate 2": ["O -2.882 0.773 -1.544", "In -1.251 -0.305 -0.730", "O -1.897 -2.115 -1.546", "O 0.347 0.717 -1.651", "P 1.064 -1.795 0.373", "O -1.563 0.020 1.324", "O 0.652 1.144 2.405", "O 1.955 1.958 0.044", "H -2.794 1.709 -1.314", "H -1.271 -2.828 -1.350", "H -0.019 1.351 -2.287", "H 1.364 1.489 -0.621", "H 1.583 -2.901 -0.340", "H 0.969 -2.414 1.640", "H -2.337 0.595 1.427", "H -0.177 0.743 2.028", "H 2.282 -1.111 0.578", "H 1.153 1.439 1.613", "H 2.821 1.534 -0.048"], "saddle 4": ["O -3.156 0.887 -1.656", "In -1.499 -0.100 -0.858", "O -1.814 -2.010 -1.602", "O 0.221 0.813 -1.623", "P 1.231 -1.926 0.444", "O -1.595 0.044 1.223", "O 0.635 1.087 2.364", "O 2.023 1.825 0.031", "H -3.169 1.804 -1.342", "H -1.059 -2.568 -1.360", "H -0.044 1.481 -2.275", "H 1.356 1.440 -0.614", "H 1.772 -3.165 0.009", "H 1.193 -2.276 1.817", "H -2.372 0.574 1.458", "H -0.191 0.711 1.961", "H 2.480 -1.257 0.510", "H 1.173 1.358 1.588", "H 2.816 1.279 -0.077"]}, "notes_on_the_results": {"doubts": ["For saddle 4: the surface is so flat that the vibrations don't confirm it as a saddle."]}, "run_times": ["search by a learned potential (OrbMol-v2) plus a model of solvation, 6 runs (8 to 19 atoms): 68 to 887 s each on 16 vCPUs (AMD EPYC, Intel Xeon).", "convergence of saddles, with the descents to their ends, by B3LYP-D4 in C-PCM water, in PySCF, 6 runs (19 atoms): 393 to 743 s each on 8 vCPUs (AMD EPYC, Intel Xeon).", "relaxation of the lowest candidates by B3LYP-D4 in C-PCM water, in PySCF, 5 runs (19 atoms): 204 to 682 s each on 8 vCPUs (AMD EPYC, Intel Xeon).", "vibrations by B3LYP-D4 in C-PCM water, in PySCF, 10 runs (19 atoms): 304 to 755 s each on 16 vCPUs (AMD EPYC, Intel Xeon).", "def2-TZVPD single points in PySCF, in four functionals in SMD water, and in ωB97M-V also in C-PCM and a vacuum, 15 runs (3 to 19 atoms): 18 to 444 s each on 4 vCPUs (AMD EPYC, Intel Xeon).", "relaxation of the lowest candidates by B3LYP-D4 in C-PCM water, in PySCF, 5 runs (3 to 11 atoms): 14 to 154 s each on 4 vCPUs (AMD EPYC, Intel Xeon).", "vibrations by B3LYP-D4 in C-PCM water, in PySCF, 5 runs (3 to 11 atoms): 7 to 196 s each on 4 vCPUs (AMD EPYC).", "search by a learned potential (OrbMol-v2) plus a model of solvation, 3 runs (3 to 10 atoms): 10 to 211 s each on 4 vCPUs (AMD EPYC)."]}